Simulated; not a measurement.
{"subject": "Diffusion of one Ir adatom at a close-packed step of Nb(110)", "series": ["Adatoms at a close-packed step of Nb(110), in which the adatom changes", "Ir adatoms at a close-packed step of metals' bcc (110) faces, in which the substrate's metal changes"], "substrate": "The cell has Nb₈₀ and one adatom, in 11.33 × 12.24 Å at 90°, and is 25.0 Å high. It was cut from the bcc crystal (a = 3.271 Å in PBEsol), with close-packed rows along x, and its lowest 40 atoms are held. The slab is the vicinal (5 4 1) face, whose straight steps have no kinks and lie only four or five rows apart. The clean slab was relaxed in each semilocal method, also from one random shake, which found nothing lower by over 0.02 eV. No other reconstruction was tried, whatever the real face does.", "method": {"PBEsol": "Plane-wave PAW in the DFT code, with a cutoff of 420 eV (the middle of a smooth one), 3 × 3 k-points centred on Γ, Gaussian smearing of 0.15 eV extrapolated to zero, and a dipole correction. Sites and saddles were run without spin, unless a test of each found a lower magnetic state. Each site and saddle is converged to 0.03 eV/Å on DFT's own forces, and each saddle's DFT curvature along its path is negative or nearly zero, unless a doubt says otherwise. Forces had an SCF tolerance of 1e-6 eV an atom, which is looser than the default. Each energy had the default, and the program's search for lower electronic states. In a magnetic slab that search keeps the order of the slab's moments.", "r²SCAN+rVV10": "Converged in the same way at its own lattice constant (+0.7%), with a cutoff of 570 eV. Its points began at PBEsol's, and it had no search of its own for other sites or paths.", "RPBE": "Converged in the same way at its own lattice constant (+1.8%), with a cutoff of 420 eV. Its points began at PBEsol's, and it had no search of its own for other sites or paths.", "search": "The learned potential PET-MAD-S v1.6.0, corrected to this case's 37 PBEsol points, proposed the structures. From 26 unlike places it found 4 sites and traced 3 paths between sites, and 2 exchanges with one surface atom, of which DFT followed the lowest if it came within about 0.6 eV of the hops. Every energy here is DFT's, but which sites a saddle joins, and the stability of each point in other directions, rest on that corrected potential.", "left_out": "The energies have no zero-point or thermal part, and no spin–orbit coupling. The cell is neutral, and the surface has no defects but those named."}, "known_errors": ["Against 5 measured barriers along steps, r²SCAN+rVV10's median error is 35% (0.27 eV), and against 10 measured Ehrlich–Schwoebel barriers it is 0.15 eV (120% of their mean size), with 0.68 eV the worst. PBEsol's are 39% and 136%, and RPBE's 30% and 98%. Always guessing the median measured value would err by 18% and 0.05 eV (44%), so both miss our marks. It was noticed afterwards that one measured descent probably counts from a trap at the step's brink. Counted so, r²SCAN+rVV10's median error falls to 0.10 eV (85%), which still misses. Real steps have kinks, at which descent can be easier. On flat faces, mostly of metals, r²SCAN+rVV10's barriers have a median error of 26% against 87 measurements, which misses our mark of 20%.", "Against 26 measured adsorption energies of metal atoms, nearly all on metals, r²SCAN+rVV10's median error is 26% (0.53 eV; always guessing the measured median gives 15%), and it binds too strongly in 21. That misses our mark of 10%.", "A harder search from other starts, begun on another potential, was made for 7 random cases of this sort (1 slower one had not ended, and may do worse). It changed none of 27 barriers by over 0.03 eV, and 1 more had a value in only one of the searches. Rearranged structures are only met by chance, and it met one over 0.1 eV below the usual search's lowest in none of those cases.", "In 4 random cases at steps, one more layer with a finer k-mesh and more vacuum changed barriers by a mean of 0.02 eV (4% of their mean size) and at most 0.05 eV, and adsorption energies by a mean of 0.01 eV (1% or less of their mean size) and at most 0.01 eV. It changed one case's Ehrlich–Schwoebel barriers by more, from +0.09 to -0.06 eV by a hop, and from -0.07 to -0.16 by exchange. Wider terraces weren't tried. "], "meanings": "An adsorption energy is from the clean slab and the free atom, and is negative where the atom binds. The terrace's hop runs along the step, between the first and second rows behind the edge's own. A barrier for descending counts from the lowest site at the brink, or from the terrace's if the brink has none. An Ehrlich–Schwoebel barrier is the descent's saddle less that of the terrace's hop. In an exchange the adatom takes the place of an atom of the edge, and pushes it out to the step's foot. Exchange on the terrace and along the foot isn't covered, though on some (100) faces it is the terrace's easier move.", "doubts": ["Some of these results are doubtful; see the notes after them."], "energies_eV": {"barrier for hopping on the terrace": {"PBEsol": 0.571, "r²SCAN+rVV10": 0.57, "RPBE": 0.54}, "barrier for hopping along the step's foot": {"PBEsol": 0.572, "r²SCAN+rVV10": 0.55, "RPBE": 0.537}, "barrier for descending by a hop": {"PBEsol": 1.549, "r²SCAN+rVV10": 1.575, "RPBE": 1.375}, "Ehrlich–Schwoebel barrier, by a hop": {"PBEsol": 1.044, "r²SCAN+rVV10": 1.1, "RPBE": 0.909}, "barrier for descending by exchange": {"PBEsol": 0.393, "r²SCAN+rVV10": 0.352, "RPBE": 0.56}, "Ehrlich–Schwoebel barrier, by exchange": {"PBEsol": -0.112, "r²SCAN+rVV10": -0.124, "RPBE": 0.094}, "energy at the step's foot, from the terrace": {"PBEsol": -0.778, "r²SCAN+rVV10": -0.724, "RPBE": -0.549}, "adsorption energy at the step's foot": {"PBEsol": -9.04, "r²SCAN+rVV10": -8.392, "RPBE": -7.49}, "adsorption energy in the rearranged structure": {"PBEsol": -9.387}}, "agreement_between_methods": ["The barrier for hopping along the step's foot spans 0.035 eV among these 3 methods, or 6% of their mean size.", "They disagree on the sign of the Ehrlich–Schwoebel barrier, by exchange.", "The adsorption energy at the step's foot spans 1.550 eV among these 3 methods, or 19% of their mean size.", "Of descent by a hop and descent by exchange, descent by exchange is lower in PBEsol, r²SCAN+rVV10 and RPBE."], "rates_per_second": {"about": "At 25, 100, 250 and 400 °C, for crossing one copy of that saddle from the site that its barrier counts from, by transition-state theory with no tunnelling or recrossing. Every method takes PBEsol's prefactors, which treat the adatom alone, on a held slab, as a quantum harmonic oscillator. The prefactors haven't been checked against measurements, and an error of 0.1 eV in a barrier changes a rate 49-fold at 25 °C and 5.6-fold at 400 °C.", "hopping on the terrace": {"prefactor": "1.2e12, 1.2e12, 1.2e12, 1.2e12 (from vibrations of 1.2, 3.0 and 4.9 THz at the site, and 3.1 and 4.9 THz across the saddle)", "PBEsol": "2.6e2, 2.2e4, 3.6e6, 6.1e7", "r²SCAN+rVV10": "2.7e2, 2.3e4, 3.7e6, 6.2e7", "RPBE": "8.6e2, 5.9e4, 7.3e6, 1.0e8", "fastest_over_slowest": "3.3, 2.6, 2, 1.7"}, "hopping along the step's foot": {"prefactor": "1.6e12, 1.6e12, 1.6e12, 1.6e12 (from vibrations of 1.8, 2.3 and 4.4 THz at the site, and 2.5 and 4.5 THz across the saddle)", "PBEsol": "3.4e2, 2.9e4, 4.8e6, 8.2e7", "r²SCAN+rVV10": "7.9e2, 5.8e4, 7.9e6, 1.2e8", "RPBE": "1.3e3, 8.7e4, 1.1e7, 1.5e8", "fastest_over_slowest": "3.9, 3, 2.2, 1.8"}, "descending by a hop": {"prefactor": "1.1e12, 1.1e12, 1.1e12, 1.1e12 (from vibrations of 1.1, 3.0 and 4.8 THz at the site, and 2.9 and 4.9 THz across the saddle)", "PBEsol": "7.2e-15, 1.3e-9, 1.3e-3, 2.8e0", "r²SCAN+rVV10": "2.6e-15, 5.9e-10, 7.4e-4, 1.8e0", "RPBE": "6.3e-12, 3.0e-7, 6.3e-2, 5.6e1", "fastest_over_slowest": "2.4e3, 5.0e2, 84, 31"}, "descending by exchange": {"prefactor": "1.2e12, 1.2e12, 1.2e12, 1.2e12 (assumed to be that for hopping on the terrace, so these rates may be tenfold off or more)", "PBEsol": "2.6e5, 5.7e6, 1.9e8, 1.3e9", "r²SCAN+rVV10": "1.3e6, 2.0e7, 4.7e8, 2.7e9", "RPBE": "4.0e2, 3.2e4, 4.7e6, 7.4e7", "fastest_over_slowest": "3.3e3, 6.4e2, 1.0e2, 36"}}, "sites_and_saddles_in_PBEsol": {"terrace site": {"nearest_neighbours_A": "2 Nb at 2.44, 1 Nb at 2.76, 1 Nb at 2.90", "distance_beyond_the_edge's_row_A": -3.89, "height_over_the_edge's_row_A": 1.87, "most_displaced_atom_of_the_slab": "Nb, by 0.17 Å", "adatom's_Bader_charge_e": -1.04, "adatom's_Hirshfeld_moment_muB": 0.0, "change_in_the_work_function_eV": -0.08, "atoms_around_the_adatom_A": "Ir 0.00 0.00 0.00; Nb -0.89 -1.72 -1.49; Nb 1.05 0.96 -1.98; Nb -1.79 0.96 -1.88; Nb 1.91 -1.65 -1.42; Nb 0.07 -0.78 -3.95"}, "saddle on the terrace": {"energy_over_the_terrace_site_eV": 0.571, "nearest_neighbours_A": "1 Nb at 2.40, 1 Nb at 2.41", "distance_beyond_the_edge's_row_A": -3.83, "height_over_the_edge's_row_A": 1.89, "most_displaced_atom_of_the_slab": "Nb, by 0.31 Å", "adatom's_Bader_charge_e": -1.02, "adatom's_Hirshfeld_moment_muB": 0.0, "change_in_the_work_function_eV": -0.06, "adatom's_rough_share_of_the_motion_along_the_path": 0.93, "atoms_around_the_adatom_A": "Ir 0.00 0.00 0.00; Nb 0.55 -1.76 -1.54; Nb -0.55 1.13 -2.05; Nb -2.23 -1.52 -1.42; Nb 2.23 0.94 -1.86; Nb 3.33 -1.68 -1.49; Nb -3.34 1.06 -2.00"}, "site at the brink": {"energy_over_the_terrace_site_eV": 0.066, "nearest_neighbours_A": "1 Nb at 2.42, 1 Nb at 2.46, 1 Nb at 2.81, 1 Nb at 2.82", "distance_beyond_the_edge's_row_A": -1.12, "height_over_the_edge's_row_A": 1.8, "most_displaced_atom_of_the_slab": "Nb, by 0.19 Å", "adatom's_Bader_charge_e": -1.05, "adatom's_Hirshfeld_moment_muB": 0.0, "change_in_the_work_function_eV": -0.01, "atoms_around_the_adatom_A": "Ir 0.00 0.00 0.00; Nb -0.86 -1.63 -1.56; Nb 1.01 1.09 -1.96; Nb -1.83 1.04 -1.86; Nb 1.98 -1.40 -1.44; Nb 0.09 -0.72 -3.92"}, "saddle of the descent by a hop": {"energy_over_the_terrace_site_eV": 1.615, "nearest_neighbours_A": "1 Nb at 2.36, 1 Nb at 2.38", "distance_beyond_the_edge's_row_A": 0.88, "height_over_the_edge's_row_A": 1.59, "most_displaced_atom_of_the_slab": "Nb, by 0.15 Å", "adatom's_Bader_charge_e": -0.86, "adatom's_Hirshfeld_moment_muB": 0.0, "change_in_the_work_function_eV": 0.09, "adatom's_rough_share_of_the_motion_along_the_path": 0.87, "atoms_around_the_adatom_A": "Ir 0.00 0.00 0.00; Nb 1.50 0.58 -1.73; Nb -1.56 0.54 -1.71; Nb 0.43 -1.36 -3.41; Nb 0.42 3.10 -2.06; Nb -0.47 1.31 -4.02"}, "saddle of the descent by exchange": {"energy_over_the_terrace_site_eV": 0.459, "nearest_neighbours_A": "1 Nb at 2.39, 1 Nb at 2.54, 1 Nb at 2.61, 1 Nb at 2.72, 1 Nb at 2.78", "distance_beyond_the_edge's_row_A": -0.76, "height_over_the_edge's_row_A": 0.72, "most_displaced_atom_of_the_slab": "Nb, by 1.49 Å, with its neighbours 1 Ir at 2.39, 1 Nb at 2.46, 1 Nb at 2.67 Å", "adatom's_Bader_charge_e": -1.35, "adatom's_Hirshfeld_moment_muB": 0.0, "change_in_the_work_function_eV": 0.07, "adatom's_rough_share_of_the_motion_along_the_path": 0.52, "atoms_around_the_adatom_A": "Ir 0.00 0.00 0.00; Nb -0.17 -2.35 -0.42; Nb -1.44 1.82 -1.02; Nb 1.63 1.83 -0.92; Nb 0.52 -0.16 -2.66; Nb 2.58 -0.91 -0.50; Nb -3.15 -0.81 -0.61; Nb -2.31 -0.10 -2.91; Nb 1.61 -2.84 -2.35; Nb -1.43 -2.86 -2.47"}, "site at the step's foot": {"energy_over_the_terrace_site_eV": -0.778, "nearest_neighbours_A": "1 Nb at 2.42, 1 Nb at 2.64, 1 Nb at 2.66, 1 Nb at 2.84", "distance_beyond_the_edge's_row_A": 2.57, "height_over_the_edge's_row_A": -0.27, "most_displaced_atom_of_the_slab": "Nb, by 0.17 Å", "adatom's_Bader_charge_e": -1.22, "adatom's_Hirshfeld_moment_muB": 0.0, "change_in_the_work_function_eV": 0.08, "atoms_around_the_adatom_A": "Ir 0.00 0.00 0.00; Nb 0.92 0.70 -2.12; Nb -0.96 -1.97 -1.46; Nb -0.95 2.49 -0.14; Nb -1.97 0.67 -1.93; Nb 1.79 2.43 -0.20; Nb 1.85 -1.93 -1.44; Nb -0.05 -1.06 -4.01; Nb -0.07 3.31 -2.57"}, "saddle along the step's foot": {"energy_over_the_terrace_site_eV": -0.206, "nearest_neighbours_A": "1 Nb at 2.38, 1 Nb at 2.58, 1 Nb at 2.62", "distance_beyond_the_edge's_row_A": 2.59, "height_over_the_edge's_row_A": -0.28, "most_displaced_atom_of_the_slab": "Nb, by 0.29 Å", "adatom's_Bader_charge_e": -1.2, "adatom's_Hirshfeld_moment_muB": 0.0, "change_in_the_work_function_eV": 0.1, "adatom's_rough_share_of_the_motion_along_the_path": 0.89, "atoms_around_the_adatom_A": "Ir 0.00 0.00 0.00; Nb -0.39 0.78 -2.22; Nb 0.72 -1.99 -1.48; Nb 0.57 2.55 -0.14; Nb -2.06 -1.89 -1.41; Nb 2.46 0.69 -1.86; Nb -2.18 2.56 -0.19; Nb -3.18 0.71 -1.97"}, "rearranged structure": {"energy_over_the_terrace_site_eV": -1.125, "nearest_neighbours_A": "1 Nb at 2.54, 1 Nb at 2.63, 1 Nb at 2.65, 1 Nb at 2.76, 1 Nb at 2.78, 1 Nb at 2.79", "distance_beyond_the_edge's_row_A": 0.05, "height_over_the_edge's_row_A": -0.15, "most_displaced_atom_of_the_slab": "Nb, by 2.69 Å, with its neighbours 1 Nb at 2.47, 1 Ir at 2.63, 1 Nb at 2.82, 1 Nb at 2.95 Å", "adatom's_Bader_charge_e": -1.53, "adatom's_Hirshfeld_moment_muB": 0.0, "change_in_the_work_function_eV": -0.09, "atoms_around_the_adatom_A": "Ir 0.00 0.00 0.00; Nb 0.90 0.84 -2.22; Nb 1.00 -2.38 0.49; Nb -1.02 -1.85 -1.60; Nb -0.98 2.57 -0.24; Nb -2.77 0.05 0.12; Nb 2.79 -0.01 0.15; Nb -1.96 0.83 -2.21; Nb 1.90 -1.80 -1.73; Nb 1.80 2.60 -0.25"}}, "clean_surface": {"work_function_eV": {"PBEsol": 4.31, "r²SCAN+rVV10": 4.35, "RPBE": 4.05}, "largest_Hirshfeld_moment_of_an_atom_muB": {"PBEsol": 0.0, "r²SCAN+rVV10": 0.54, "RPBE": 0.13}}, "free_atom": {"moment_muB": {"PBEsol": 3.0, "r²SCAN+rVV10": 3.0, "RPBE": 3.0}}, "notes_on_the_results": {"doubts": ["The search met a structure in which the atom has gone beneath the surface, or displaced or reacted with its atoms, and which is 0.35 eV lower in PBEsol. So any barriers are those of a metastable adatom, and the barrier to that structure, which wasn't calculated, may be lower.", "For the terrace site and saddle on the terrace, the program warned in r²SCAN+rVV10 that it couldn't confirm the electronic state as the lowest.", "The clean slab is magnetic in r²SCAN+rVV10 (up to 0.54 μB on an atom) and RPBE (up to 0.13 μB on an atom), but not in PBEsol. That magnetism may be an error of the functional, which its values then carry."]}, "run_times": ["r²SCAN+rVV10 relaxation of a bulk metal in the DFT code (1 atoms): 10 s on 8 vCPUs (AMD EPYC).", "r²SCAN+rVV10 relaxation of a clean slab (80 atoms): 3,319 s on 16 vCPUs (AMD EPYC).", "PBEsol relaxation of a bulk metal in the DFT code (1 atoms): 8 s on 8 vCPUs (AMD EPYC).", "PBEsol relaxation of a clean slab, 2 runs (80 atoms): 284 to 636 s each on 16 vCPUs (AMD EPYC).", "search for sites and paths on the learned potential PET-MAD-S v1.6.0 (81 atoms): 403 s on 8 vCPUs (AMD EPYC).", "PBEsol single points that steer the search in the DFT code, 6 runs (81 atoms): 12 to 25 s each on one H100.", "search for sites and paths on the learned potential PET-MAD-S v1.6.0, corrected to the DFT points so far, 3 runs (81 atoms): 181 to 483 s each on 8 vCPUs (AMD EPYC).", "PBEsol points that settle a minimum, and its search for lower states, in the DFT code, 4 runs (81 atoms): 39 to 70 s each on one H100.", "PBEsol points that settle a saddle, and its search for lower states, in the DFT code, 4 runs (81 atoms): 41 to 57 s each on one H100.", "PBEsol single point of a clean slab, with the search for lower states, in the DFT code (80 atoms): 527 s on 16 vCPUs (AMD EPYC).", "PBEsol states of a free atom in the DFT code (1 atoms): 30 s on 8 vCPUs (AMD EPYC).", "PBEsol single points for the adatom's vibrations in the DFT code, 6 runs (81 atoms): 21 to 29 s each on one H100.", "r²SCAN+rVV10 single point of a clean slab, with the search for lower states, in the DFT code (80 atoms): 115 s on one H100.", "r²SCAN+rVV10 states of a free atom in the DFT code (1 atoms): 242 s on 8 vCPUs (AMD EPYC).", "r²SCAN+rVV10 points that settle a minimum, and its search for lower states, in the DFT code, 3 runs (81 atoms): 121 to 165 s each on one H100.", "r²SCAN+rVV10 points that settle a saddle, and its search for lower states, in the DFT code, 4 runs (81 atoms): 131 to 208 s each on one H100.", "RPBE relaxation of a bulk metal in the DFT code (1 atoms): 8 s on 8 vCPUs (AMD EPYC).", "RPBE relaxation of a clean slab, 2 runs (80 atoms): 337 to 969 s each on 16 vCPUs (AMD EPYC).", "RPBE single point of a clean slab, with the search for lower states, in the DFT code (80 atoms): 1,396 s on 16 vCPUs (AMD EPYC).", "RPBE states of a free atom in the DFT code (1 atoms): 49 s on 8 vCPUs (AMD EPYC).", "RPBE points that settle a minimum, and its search for lower states, in the DFT code, 3 runs (81 atoms): 70 to 81 s each on one H100.", "RPBE points that settle a saddle, and its search for lower states, in the DFT code, 4 runs (81 atoms): 70 to 89 s each on one H100."]}